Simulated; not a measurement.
{"formula": "YF3", "space_group": "P6_3/m", "property": "Seebeck coefficient against doping and temperature", "of": {"carriers": "electrons"}, "method": {"name": "Boltzmann equation at a constant relaxation time, on HSE06's bands with spin–orbit coupling, as our own script fitted them to its levels and r²SCAN's", "program": "The DFT code and BoltzTraP2 26.3.1", "known_error": "In our only tests with gaps over 1 eV in r²SCAN, on three oxides and TiCoSb, whose gaps reach 2.2 eV, it fell short of all 14 measured coefficients, typically by a third."}, "notes": ["BoltzTraP2 interpolated the bands from 60 k-points that symmetry leaves distinct, and misses further points near the edges by about 4 meV.", "Each mass is that of one parabolic band with as many electrons and the same conductivity or Seebeck coefficient.", "The values without an axis are for grains of all orientations side by side.", "While one sign of carrier conducts, the coefficient depends on how the relaxation time changes with energy, and not on its length. The second set of values has scattering in proportion to the density of states, which in doped crystals missed measurements by more, nearly always falling short, and sometimes had the wrong sign.", "Doping only moves the Fermi level in the static crystal's bands, which is crude at 10²¹ per cm³. Phonon drag and polarons are left out, and whether the crystal can be so doped or so heated isn't calculated.", "The remaining notes are on the crystal's structure and ground state.", "The gap of a halide in r²SCAN is typically 25 to 35% too narrow, by our tests."], "caution": "Some of these results are doubtful; see the notes after them.", "structure": {"cell": {"a": 5.872, "c": 3.576}, "sites": [["Y", "2c", "1/3", "2/3", 0.25], ["F", "6h", 0.4053, 0.0855, 0.25]], "relaxed_in": "r²SCAN", "starting_structure": "a calculated one from the Open Quantum Materials Database"}, "values": {"net_doping_per_cm3": [1e+18, 1e+19, 1e+20, 1e+21], "seebeck_coefficient_microvolt_per_K": {"300 K": [-571, -374, -187, -59], "600 K": [-679, -481, -289, -142], "900 K": [-773, -575, -380, -213]}, "seebeck_coefficient_with_scattering_by_density_of_states_microvolt_per_K": {"300 K": [-515, -319, -139, 1], "600 K": [-604, -406, -212, -39], "900 K": [-667, -469, -272, -91]}, "seebeck_coefficient_by_axis_microvolt_per_K": {"a": {"300 K": [-567, -370, -182, -54], "600 K": [-671, -473, -280, -134], "900 K": [-760, -562, -367, -199]}, "c": {"300 K": [-578, -382, -196, -67], "600 K": [-695, -497, -304, -154], "900 K": [-796, -598, -403, -234]}}, "conductivity_over_relaxation_time_1e18_per_ohm_m_s": {"300 K": [0.015, 0.15, 1.4, 11], "600 K": [0.012, 0.12, 1.2, 9.4], "900 K": [0.0092, 0.092, 0.91, 7.8]}, "conductivity_over_relaxation_time_by_axis_1e18_per_ohm_m_s": {"a": {"300 K": [0.015, 0.15, 1.5, 10], "600 K": [0.012, 0.12, 1.2, 8.8], "900 K": [0.0087, 0.087, 0.85, 7.2]}, "c": {"300 K": [0.013, 0.13, 1.3, 12], "600 K": [0.012, 0.12, 1.2, 11], "900 K": [0.01, 0.1, 1.0, 9.2]}}, "fermi_level_above_the_conduction_band_bottom_eV": {"300 K": [-0.11, -0.05, 0.02, 0.17], "600 K": [-0.28, -0.16, -0.03, 0.13], "900 K": [-0.49, -0.31, -0.13, 0.08]}, "conductivity_mass_in_electron_masses": {"300 K": [1.9, 1.9, 2.0, 2.6], "600 K": [2.3, 2.3, 2.4, 3.0], "900 K": [3.0, 3.1, 3.1, 3.6]}, "seebeck_mass_in_electron_masses": {"300 K": [1.8, 1.8, 1.8, 2.0], "600 K": [2.1, 2.1, 2.2, 2.8], "900 K": [2.9, 2.9, 3.0, 3.6]}, "highest_power_factor_over_relaxation_time_1e10_W_per_m_K2_s": {"300 K": 5.3, "600 K": 19, "900 K": 36}, "doping_at_that_power_factor_per_cm3": {"300 K": 2e+20, "600 K": 1e+21, "900 K": 1e+21}, "seebeck_coefficient_at_that_power_factor_microvolt_per_K": {"300 K": -140, "600 K": -142, "900 K": -213}, "gap_of_these_bands_eV": 10.43}, "ground_state": {"method": "r²SCAN", "program": "dft", "energy_above_hull_meV_per_atom": 18, "magnetic_order": "none"}, "notes_on_the_results": {"notes": ["The bands are r²SCAN's, corrected by a fit to HSE06's own levels at 46 k-points. Near the edges the fit misses a point that is left out of it by about 8 meV, on average.", "The bands have a gap of 10.43 eV, against a gap of 8.92 eV in r²SCAN with spin–orbit coupling.", "Within 0.3 eV of their bottom, the conduction bands have minima at Γ (one valley), at Γ (one valley, 0.21 eV higher) and at Γ (one valley, 0.26 eV higher). Near the conduction band's bottom the fit misses one of HSE06's own levels by 26 meV, so a valley there may be only the fit's, and the electrons' masses and coefficients may be well off.", "The highest power factor is sought among the dopings of 10¹⁷ to 10²¹ per cm³ that give the coefficient the carriers' own sign, and leave the Fermi level within 0.5 eV of the gap. At 600 and 900 K it is still rising at one of those limits.", "The remaining notes are on the crystal's structure and ground state.", "The crystal lies 18 meV per atom above another structure of this formula, a measured one (COD 4124705) in space group Pnma."]}, "run_times": {"this_property": ["r²SCAN+SOC single point with band energies, 2 runs (8 atoms, 112 k-points): 7 s (bands at 43 k-points) and 8 s (bands at 54 k-points) on 16 vCPUs (AMD EPYC).", "r²SCAN+SOC single point with band energies, 2 runs (8 atoms, 112 k-points): 10 s (bands at 16 k-points) and 10 s (bands at 3 k-points) on 4 vCPUs (AMD EPYC).", "Gaussian-process model of a hybrid's correction to the bands, 3 runs: 1 to 2 s each on 4 vCPUs (AMD EPYC), summing to 5 s.", "HSE06+SOC single point with band energies, 2 runs (8 atoms, 96 k-points, light settings): 68 s (bands at 12 k-points) and 70 s (bands at 18 k-points) on 16 vCPUs (AMD EPYC).", "BoltzTraP2, band interpolation and Boltzmann transport (8 atoms, 15 bands, 60 irreducible k-points): 9 s on 4 vCPUs (AMD EPYC).", "BoltzTraP2, band interpolation and search for valleys (8 atoms, 15 bands, 60 irreducible k-points): 3 s on 4 vCPUs (AMD EPYC).", "Together these used 43 vCPU-minutes."]}}